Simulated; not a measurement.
{"formula": "K6CoSe4", "space_group": "P6_3mc", "property": "spontaneous polarisation and its reversal", "method": {"name": "r²SCAN+rVV10, by the Berry phase along a path from a relaxed non-polar structure, at 0 K", "program": "The DFT code, with our own scripts for that structure, the path, the branch and the barrier", "known_error": "In our tests on 22 ferroelectric phases, the polarisation at 0 K was typically 28% from the one measured at finite temperature and usually too high, by half or more in all five with barriers under 5 meV per atom. At worst it was 6.6 times the measured one in SrBi₂Ta₂O₉ and 3.5 times in Sn₂P₂S₆, or 1.9 and 2.3 times other published values, which we took up only after seeing those misses. No measurement tests the barrier or the field."}, "notes": ["The polarisation by this route is the change from the reference, a non-polar structure halfway to the reversed crystal, on the one branch that the Berry phase follows over 7 points of a path from there to the crystal, which are interpolated and not relaxed. It is the charge that this route carries, and one that moves other atoms, or turns whole molecules, can give another size or the opposite sign.", "The reference was relaxed with its symmetry held, and is given with its own axes, origin and order of sites.", "The shifts of the crystal's sites run from the reference to the crystal, and are measured from the mean of the Se atoms.", "The reference is the top of the path. Another route could be easier.", "The search went on to far references, which take a large shear, or a shift of over 1.2 Å for some atom or 0.56 Å as a root mean square.", "Of six far references that were found, DFT was given only the two that a learned potential, PET-OMat, chose after relaxing each itself. No value here is the potential's.", "References were sought only in the crystal's primitive cell. An antipolar order that needs a larger cell wasn't tried, and could lie far lower, even below the crystal.", "The remaining notes are on the crystal's structure and ground state.", "Without a U, the gap in r²SCAN+rVV10 of a compound with moments on an open d shell can be several times too narrow.", "r²SCAN+rVV10 can choose the wrong magnetic order, or give one to a crystal that really has none."], "caution": "Some of these results are doubtful; see the notes after them.", "structure": {"cell": {"a": 10.106, "c": 7.803}, "sites": [["K", "6c", 0.147, 0.853, 0], ["K", "6c", 0.4736, 0.5264, 0.3174], ["Co", "2b", "1/3", "2/3", 0.7021], ["Se", "2b", "1/3", "2/3", 0.0201], ["Se", "6c", 0.198, 0.802, 0.6028]], "relaxed_in": "r²SCAN+rVV10", "starting_structure": "a calculated one from the Materials Project"}, "values": {"spontaneous_polarisation_μC_per_cm2": null, "switching_barrier_upper_bound_meV_per_atom": 70.5, "polar_well_depth_upper_bound_meV_per_atom": 70.5, "ideal_switching_field_upper_bound_MV_per_cm": null, "polarisation_by_this_route_μC_per_cm2": 1.8, "its_components_along_the_axes_μC_per_cm2": {"c": -1.8}, "quanta_between_branches_μC_per_cm2": {"c": 18.1}, "shifts_along_the_polarisation_Å": {"K1": 0.64, "K2": 0.12, "Co": -0.94, "Se1": 0.48, "Se2": -0.16}, "reference_band_gap_eV": 1.06, "reference_energy_above_the_crystal_meV_per_atom": 70.5, "reference_structure": {"space_group": "P6_3/mmc", "cell": {"a": 10.305, "c": 7.393}, "sites": [["K", "6g", 0.5, 0, 0], ["K", "6h", 0.8463, 0.6926, 0.25], ["Co", "2c", "1/3", "2/3", 0.25], ["Se", "2d", "1/3", "2/3", 0.75], ["Se", "6h", 0.1977, 0.3954, 0.25]]}}, "ground_state": {"method": "r²SCAN+rVV10", "program": "dft", "energy_above_hull_meV_per_atom": 0, "magnetic_order": "antiferromagnetic"}, "notes_on_the_results": {"notes": ["Those differ slightly, which adds to the error of any difference between the runs, and can by itself fail a check.", "The polarisation is given as this route's and not as the crystal's, since the route carries so little charge for its barrier that a field is unlikely to drive it.", "No switching field is given, since the polarisation, as interpolated over 4 even steps, grows only slowly along part of the path, or falls there.", "The path has a gap at every point that was calculated.", "A far one, in space group Cmce, lies 166 meV per atom above the crystal. It gives no polarisation, since the electrons' state and its Berry phase couldn't be followed smoothly to it."]}, "run_times": {"this_property": ["r²SCAN+rVV10 relaxation, 2 runs (22 atoms, spin-polarised): 5.2 min (3×3×3 k-mesh, 6 steps) and 14 min (16 k-points, 19 steps) on 16 vCPUs.", "r²SCAN+rVV10 relaxation, 4 runs (22 atoms, spin-polarised): from 13 s (16 k-points, 2 steps) to 2.3 min (80 k-points, 6 steps) on 16 vCPUs, summing to 5.2 min.", "r²SCAN+rVV10 single point, 3 runs (22 atoms, spin-polarised): from 16 s (80 k-points) to 68 s (60 k-points) on 16 vCPUs, summing to 2.2 min.", "r²SCAN+rVV10 single point with band energies, 4 runs (22 atoms, spin-polarised): from 53 s (80 k-points, bands at 24 k-points) to 88 s (54 k-points, bands at 32 k-points) on 16 vCPUs (Intel Xeon), summing to 5.0 min.", "r²SCAN+rVV10 single point with Berry-phase polarisation, 26 runs (22 atoms, 36 k-points, spin-polarised): 18 to 90 s each on 16 vCPUs, summing to 19 min.", "The learned potential PET-OMat, screening of polarisation-switching paths (22 atoms, 6 paths): 48 s on 4 vCPUs (Intel Xeon).", "Together these used 14 vCPU-hours."]}}